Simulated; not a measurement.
{"formula": "GdAu3Al7", "space_group": "R-3c", "property": "magnetic moments under pressure", "method": {"name": "r²SCAN, from cells of slightly less and more volume with the shape and atoms relaxed, at 0 K", "program": "dft", "known_error": "In our tests of r²SCAN on three strongly magnetic metals, the net moment's fall with pressure was within 12% of the measured one in two of them, but three times too small in YFe₂, and in 29 crystals whose d ln m/d ln V was 1 or more, another meta-GGA found no magnetic order in half, and typically differed by a factor of two in the rest."}, "notes": ["The values leave out spin–orbit coupling.", "The remaining notes are on the crystal's structure and ground state.", "r²SCAN can choose the wrong magnetic order in a metal."], "caution": "The crystal's structure or ground state is in some doubt; see the notes after the results.", "structure": {"cell": {"a": 8.07, "c": 20.997}, "sites": [["Gd", "6b", 0, 0, 0], ["Au", "18e", 0.3238, 0, 0.25], ["Al", "6a", 0, 0, 0.25], ["Al", "36f", 0.0102, 0.2049, 0.137]], "relaxed_in": "r²SCAN", "starting_structure": "a measured one from the Crystallography Open Database"}, "values": {"log_moment_slope_with_log_volume": 0.03, "hydrostatic_bulk_modulus_GPa": 112}, "ground_state": {"method": "r²SCAN", "program": "dft", "energy_above_hull_meV_per_atom": 2, "magnetic_order": "antiferromagnetic", "kind_of_order_is_decided_in_this_method": false}, "notes_on_the_results": {"notes": ["With 2% less and more volume (steps of 0.02 in ln V), and the shape and atoms relaxed, in the same magnetic order, the pressure changes by +2.34 and −2.13 GPa, which is a bulk modulus of 112 GPa. Each 1% of volume changes a by 0.37% and c by 0.26%.", "The integral of the spin density's size, which is 0.68 μB per atom, changes by −0.07% when squeezed and by +0.07% when stretched, so d ln m/d ln V is 0.03.", "The remaining notes are on the crystal's structure and ground state.", "The magnetic order is undecided, since the lowest states are too close to rank with confidence."]}, "run_times": {"this_property": ["r²SCAN relaxation in a fixed cell, 7 runs (44 atoms, 108 k-points, spin-polarised): from 1.7 min to 3.7 min (both of those: 3 steps) on 16 vCPUs (AMD EPYC), summing to 18 min."]}}